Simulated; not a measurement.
{"formula": "Zn2InAs2", "space_group": "P-3m1", "property": "optical response and colour of a metal", "method": {"name": "r²SCAN", "program": "dft", "known_error": "In our tests on 21 metals, its reflectance near 633 nm missed the measured one by 4 percentage points in the median, but by 19 to 28 in copper, TiN and AuAl₂, and in an earlier test by 38 in VN."}, "notes": ["The spectrum is that of independent particles, without local fields or spin–orbit coupling. The free electrons' damping isn't calculated, but taken as 0.1 eV. The transitions between bands are smeared by 0.1 eV, and their lifetimes, which would smooth peaks and dips, are left out.", "A reflectance is a flat surface's at normal incidence, and the colour is that of its mirror reflection in daylight. They and ε are means over polarisations. The film is free-standing and has that mean ε, and the sunlight is AM1.5G. The sphere is far smaller than the wavelength, and a value for a range is a mean over photon energy. The dip is the lowest clear local minimum from 390 to 750 nm, and its place is only rough.", "The lowest plasmon is taken as the first energy at which ε₁ rises through zero with an ε₂ under 2, or under 5 if that zero is sharp. The strongest peak of energy loss can lie far higher. Over 8 eV ε₁ often grazes zero, so the plasmon can be many eV wide, and another zero could have counted. Its energy hasn't been tested against measurement."], "structure": {"cell": {"a": 4.114, "c": 7.078}, "sites": [["Zn", "2d", "1/3", "2/3", 0.3792], ["In", "1a", 0, 0, 0], ["As", "2d", "1/3", "2/3", 0.7472]], "relaxed_in": "r²SCAN", "starting_structure": "a calculated one from the Alexandria database"}, "values": {"unscreened_plasma_energy_of_free_electrons_eV": 4.4, "least_unscreened_plasma_energy_over_polarisations_eV": 4.16, "polarisation_of_plasmon_and_onset": "none, as they are those of the mean ε", "lowest_plasmon_eV": 14.54, "interband_onset_eV": null, "reflectance_percent": {"450 nm": 49, "550 nm": 49, "633 nm": 50, "650 nm": 50}, "permittivity_at_633_nm": {"ε1": 11, "ε2": 22}, "dip_in_reflectance": {"wavelength_nm": 450, "reflectance_percent": 49}, "interband_ε2": {"0.5 eV": 3.0, "0.75 eV": 3.8, "1 eV": 5.7, "1.25 eV": 11, "1.5 eV": 17, "2 eV": 21, "3 eV": 28, "5 eV": 7.8}, "colour_CIELAB": {"L*": 76, "a*": -1, "b*": -2, "C*": 2}, "sunlight_absorbed_by_an_opaque_piece_percent": 50, "daylight_through_a_10_nm_film_percent": 20, "width_of_hyperbolic_range_eV": 0.0, "absorption_of_a_small_sphere_in_water_um2_per_um3": {"400 to 700 nm": 9.1, "700 to 1350 nm": 4.5}, "mean_interband_ε2_from_800_to_2500_nm": 7.9}, "ground_state": {"method": "r²SCAN", "program": "dft", "energy_above_hull_meV_per_atom": 90, "magnetic_order": "none"}, "notes_on_the_results": {"notes": ["The free electrons' plasma energy is 4.40 eV (4.5 across c and 4.2 along c). The mean ε₁ first rises through zero at 0.87 eV, but with an ε₂ of 7.5 that is too damped to count as a plasmon. The lowest zero that is sharp, or has little loss, is the plasmon at 14.54 eV.", "Up to 8 eV, the mean ε₂ of the transitions between bands has local peaks of 26 at 2.5 eV and 28 at 3.0 eV. It is already over 1 at 0.3 eV, the lowest energy that is looked at, so no onset is given. A clear window, in which it stays under 1 just above the plasmon, is looked for only where the plasmon lies under 5 eV.", "At 633 nm, by axis, ε is 12 + 17i across c and 7.2 + 31i along c. Depending on the polarisation, it reflects 46% across c and 58% along c, a contrast of 12 points.", "Between 0.5 and 5 eV, a small sphere of it in water absorbs with its most prominent peak at 0.88 eV, where its cross-section for each volume is 9.3 μm² per μm³ and ε is −3.4 + 7.7i for the polarisation that absorbs most. By 5 eV that cross-section has risen further, to 65. The sphere's plasmon needs ε₁ near −3.5 and a small ε₂.", "From 0.76 eV to 0.93 eV, ε₁ is negative for one polarisation and positive for another, and that is the widest of several such stretches. But to count as hyperbolic it has to be larger in size than ε₂ in both, and no such range is 0.05 eV wide. Within that stretch it comes nearest at 0.83 eV, where ε is −6.9 + 8.0i across c and 5.3 + 6.8i along c."]}, "run_times": {"this_property": ["r²SCAN single point with independent-particle optics (5 atoms, 648 k-points, 65 bands, k·p interpolation between the k-points): 51 s on 4 vCPUs (Intel Xeon)."]}}